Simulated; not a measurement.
{"material": "amorphous SiO₂/largely crystalline HfO₂ with an oxide layer of 50% Ta and 50% Zr, at 10.9×10¹⁴ cations/cm²", "family": "thinner and thicker dipole layers between amorphous silica and largely crystalline hafnia", "design": {"dopant": "Ta", "codopant": "Zr", "share": 50, "cations": 12}, "added_cations_1e14_per_cm2": {"Ta": 5.44, "Zr": 5.44}, "method": "Learned potentials made this structure. NEP89 quenched the two films, and PET-MAD relaxed them, and then, with every mass set to 25 u, melted the middle of the stack at 5000 K, held it at 3200 K for 4.5 ps, cooled it to 1400 K in 9 ps and then to 100 K, and relaxed it. r²SCAN at 500 eV (PAW, Γ point, dipole correction) then relaxed it for up to 12 steps, towards 0.12 eV/Å. Atoms tagged 0 stayed where the potentials put them, and those tagged 2 moved as one body. The undoped stacks' and crystalline oxides' values were calculated beforehand in the DFT code, with the same PAW files. A threshold shift is the vacuum step of a blank, which is the same stack with a layer of HfO₂, less this stack's. The blank's layer has as many cations as this one. What HSE06 adds to the blank is taken from a blank with eight. No cell was tested for whether bonds still join the silica to the hafnia.", "check_against_measurements": "At this dose the method failed its check. With La, Al and Y, mean shifts from the blank were 0.37 V off, where predicting no shift gives 0.29, though the three came out in the measured order. From the stack with no layer, which wasn't the check's zero, they were 0.20 V off. The measured values were interpolated or scaled from other doses, and the other elements and quantities are unchecked at this one. Measured with Ta alone, in other stacks: about +0.1 V from a cap of unknown dose (Sato et al., VLSI Symposium 2008). No measured shift was compared for Zr.", "limits": "There is no silicon channel, gate metal or fixed charge, and the layer was put at the interface by hand. The potentials have no explicit long-range electrostatics. PET-MAD's energies favour large dipoles more than r²SCAN's do, so it probably exaggerates differences between layers. The slab's free faces can set its gap. The melt's height is fixed by an assumed volume for each oxide, which the added thickness mostly repeats.", "note": "This is one small glass. Its step scatters from glass to glass by 0.6 to 1.2 V, depending on the layer, so only the mean of many is a prediction. A state's shares are as the DFT code divides it among the atoms, and another division would give other shares.", "zero_of_the_shifts": "The blank only adds HfO₂ to HfO₂, which should shift nothing, yet its vacuum step lies 0.41 ± 0.05 V from that of the stack with no layer, for an unknown cause. So the zero of these shifts is unsure by about that much, and those from the blank were mostly more negative than the measured ones. This layer's mean shift is negative from the blank and positive from the stack with no layer, so the calculation doesn't show which way it moves a threshold.", "threshold_shift_of_all_cells_V": {"mean": -0.177, "standard_error": 0.065, "cells": 128, "mean_from_the_stack_with_no_layer": 0.232}, "r2SCAN": {"vacuum_step_hafnia_less_silica_eV": -2.486, "slab_gap_eV": 3.427, "highest_filled_state_shares": {"O": 0.97, "Si": 0.03, "Hf": 0.0, "Zr": 0.0, "Ta": 0.0}, "lowest_empty_state_shares": {"O": 0.35, "Si": 0.0, "Hf": 0.08, "Zr": 0.01, "Ta": 0.57}, "threshold_shift_V": 1.133, "largest_force_left_eV_per_angstrom": 0.097, "dopants": {"Ta": {"effective_coordination_number": 5.9, "oxygen_bond_angstrom": 1.994, "share_of_its_oxygens_on_Si": 0.16, "share_of_its_oxygens_on_Hf": 0.66}, "Zr": {"effective_coordination_number": 5.01, "oxygen_bond_angstrom": 2.056, "share_of_its_oxygens_on_Si": 0.54, "share_of_its_oxygens_on_Hf": 0.29}}, "Si_O_Si_bridges": 38, "oxygens_on_one_Si": 20, "O_O_bonds": 0}, "structure_from_the_learned_potentials": {"cell_angstrom": [10.5, 10.5, 31.0], "elements": "O O O O Si Si O Si Si Si Si O O Si O O O O Si O O O Si O O O Si Si O Si Si Si Si O O O O Si O O O Si O Si O O O O Si O O O O O O Si Si O Si O O O O O Si O O O O Si O O Hf O O O O O O O O O O O O O O Hf O Hf O Hf O O Hf O O O O O Hf Hf O Hf O O O O O Hf O Hf Hf Hf O Hf O Hf O Hf O O O O O O Hf Hf Hf O Hf O O O Hf Hf Hf O O O O Hf Hf O O O O O O O O O Zr Zr O Ta O O O O O O O O O O O O O Zr O Ta Zr O O Ta Ta O O Ta Zr Ta Zr", "tags": "111001101011111101001001001001000101011101111011100000110100111010100101112111121122211222112212121121212222222112221212121211122212112121121112111111111111111111111111111111111111111", "positions_angstrom": [[1.593, 5.179, 11.305], [9.073, 9.612, 13.691], [8.248, 3.734, 15.604], [1.158, 9.436, 7.375], [10.282, 9.322, 8.182], [7.053, 3.434, 14.547], [4.573, 2.404, 13.579], [3.871, 9.848, 6.69], [9.555, 2.812, 15.88], [7.702, 5.45, 6.641], [4.06, 0.139, 9.563], [3.627, 6.852, 10.534], [1.076, 7.04, 9.985], [7.843, 9.018, 14.653], [7.829, 9.169, 11.079], [8.464, 1.312, 11.301], [6.388, 6.367, 6.442], [0.931, 0.068, 12.526], [8.786, 3.986, 9.034], [4.925, 8.612, 6.52], [10.261, 4.647, 9.187], [4.45, 1.598, 9.011], [5.206, 7.167, 7.203], [2.37, 2.229, 12.292], [5.641, 7.363, 8.768], [8.546, 9.056, 5.602], [2.388, 7.646, 14.167], [4.771, 2.083, 7.498], [7.656, 3.997, 5.907], [1.034, 5.385, 9.749], [1.164, 9.407, 5.764], [3.706, 4.853, 8.098], [9.131, 0.048, 6.005], [4.76, 4.535, 9.276], [3.899, 6.18, 7.162], [8.4, 3.741, 10.553], [9.299, 10.493, 7.634], [7.644, 2.688, 11.524], [1.894, 1.367, 15.308], [4.442, 0.4, 15.926], [9.624, 7.906, 7.721], [2.459, 0.61, 12.193], [3.934, 7.239, 14.323], [5.256, 4.274, 10.795], [5.494, 10.177, 10.144], [0.422, 7.996, 5.355], [2.912, 0.149, 10.703], [5.55, 8.086, 11.503], [5.25, 6.994, 10.362], [3.931, 3.467, 7.266], [6.352, 2.299, 7.366], [4.395, 0.877, 6.455], [0.125, 0.099, 5.298], [2.744, 9.601, 5.505], [4.048, 4.242, 11.858], [3.343, 3.334, 12.992], [9.46, 7.758, 6.085], [6.108, 2.904, 10.992], [7.792, 2.586, 6.712], [8.871, 6.288, 5.865], [7.65, 3.002, 13.096], [1.978, 7.564, 12.594], [1.829, 9.0, 14.884], [8.246, 1.367, 5.722], [6.29, 9.497, 11.382], [8.867, 2.793, 7.923], [0.239, 3.89, 16.057], [2.251, 5.004, 8.797], [7.91, 5.144, 8.247], [2.164, 6.748, 11.219], [3.472, 9.816, 8.278], [10.34, 9.616, 9.782], [2.979, 1.634, 16.891], [3.692, 8.375, 19.866], [1.529, 9.388, 25.699], [1.5, 9.432, 18.525], [8.521, 5.879, 22.009], [8.488, 2.319, 22.02], [4.199, 6.085, 19.039], [6.771, 5.89, 25.702], [3.204, 9.294, 22.078], [6.855, 7.881, 14.076], [1.843, 7.638, 23.882], [9.586, 9.393, 25.65], [9.583, 5.897, 25.657], [9.763, 1.771, 14.667], [0.576, 5.778, 21.819], [5.624, 0.64, 25.271], [4.373, 4.147, 23.689], [8.215, 5.893, 24.18], [8.936, 1.039, 19.897], [4.651, 7.612, 21.529], [4.373, 0.64, 23.684], [7.099, 4.142, 23.886], [10.119, 7.498, 21.633], [7.098, 0.641, 23.886], [3.329, 5.904, 21.802], [4.329, 5.9, 25.647], [5.916, 5.876, 21.674], [9.487, 1.894, 17.219], [5.627, 4.142, 25.274], [7.3, 9.342, 20.344], [7.097, 7.642, 23.889], [4.641, 4.194, 21.523], [1.846, 0.64, 23.882], [9.626, 0.641, 23.696], [9.585, 2.391, 25.651], [6.772, 9.392, 25.702], [1.844, 4.144, 23.877], [2.961, 9.389, 24.166], [4.33, 9.392, 25.639], [9.89, 0.676, 21.669], [4.769, 0.663, 21.604], [0.381, 0.64, 25.277], [9.625, 4.144, 23.697], [5.623, 7.641, 25.275], [8.233, 9.471, 18.414], [0.381, 4.14, 25.278], [0.082, 9.912, 16.546], [0.379, 7.638, 25.28], [1.283, 7.55, 20.282], [1.528, 5.886, 25.7], [8.493, 9.524, 21.96], [1.528, 2.393, 25.693], [3.042, 3.618, 17.048], [3.304, 2.456, 22.026], [2.017, 2.324, 20.346], [2.964, 5.891, 24.169], [8.213, 9.392, 24.178], [4.331, 2.392, 25.638], [2.129, 5.733, 19.752], [6.772, 2.391, 25.698], [2.689, 4.206, 14.169], [4.982, 5.363, 16.583], [8.216, 2.391, 24.177], [10.028, 4.112, 21.604], [2.962, 2.393, 24.164], [6.432, 0.66, 20.33], [0.595, 2.383, 21.864], [9.626, 7.638, 23.696], [1.81, 6.018, 17.795], [4.741, 4.23, 18.105], [10.357, 0.506, 18.27], [4.373, 7.64, 23.686], [1.495, 6.677, 15.172], [7.182, 2.168, 18.369], [3.396, 8.133, 17.061], [0.84, 0.544, 20.233], [6.106, 4.204, 19.802], [0.555, 9.329, 21.821], [6.32, 2.125, 15.252], [8.587, 8.185, 15.866], [1.308, 8.127, 16.889], [5.656, 6.546, 15.022], [7.693, 6.003, 18.425], [8.338, 7.693, 17.667], [8.522, 4.134, 20.205], [5.831, 2.518, 21.618], [4.791, 2.099, 17.828], [1.563, 1.697, 18.28], [5.755, 9.316, 21.793], [10.126, 7.354, 17.74], [5.504, 9.705, 18.288], [6.2, 7.607, 19.924], [6.273, 7.562, 16.93], [3.447, 3.845, 19.853], [3.57, 0.052, 13.263], [8.68, 7.528, 20.169], [6.254, 4.811, 14.297], [9.462, 10.143, 11.489], [6.178, 10.445, 12.714], [5.17, 0.722, 14.153], [0.442, 0.179, 14.649], [3.329, 0.588, 20.215], [0.927, 4.07, 19.977], [7.347, 2.433, 20.196], [7.417, 5.854, 20.327], [6.884, 10.196, 15.342], [6.044, 5.692, 10.962], [4.808, 7.886, 18.165], [6.213, 0.765, 17.17], [2.034, 9.401, 20.423], [1.882, 4.825, 15.926]]}, "structure_after_r2SCAN": {"cell_angstrom": [10.5, 10.5, 31.0], "elements": "O O O O Si Si O Si Si Si Si O O Si O O O O Si O O O Si O O O Si Si O Si Si Si Si O O O O Si O O O Si O Si O O O O Si O O O O O O Si Si O Si O O O O O Si O O O O Si O O Hf O O O O O O O O O O O O O O Hf O Hf O Hf O O Hf O O O O O Hf Hf O Hf O O O O O Hf O Hf Hf Hf O Hf O Hf O Hf O O O O O O Hf Hf Hf O Hf O O O Hf Hf Hf O O O O Hf Hf O O O O O O O O O Zr Zr O Ta O O O O O O O O O O O O O Zr O Ta Zr O O Ta Ta O O Ta Zr Ta Zr", "tags": "111001101011111101001001001001000101011101111011100000110100111010100101112111121122211222112212121121212222222112221212121211122212112121121112111111111111111111111111111111111111111", "positions_angstrom": [[1.572, 5.212, 11.281], [9.171, 9.546, 13.55], [8.249, 3.582, 15.62], [1.158, 9.436, 7.375], [10.282, 9.322, 8.182], [7.082, 3.326, 14.526], [4.565, 2.359, 13.494], [3.871, 9.848, 6.69], [9.638, 2.758, 15.774], [7.702, 5.45, 6.641], [4.096, 0.126, 9.526], [3.647, 6.83, 10.5], [1.091, 7.054, 9.919], [8.0, 8.881, 14.514], [7.874, 9.136, 10.96], [8.462, 1.308, 11.269], [6.388, 6.367, 6.442], [0.967, 0.034, 12.453], [8.786, 3.986, 9.034], [4.925, 8.612, 6.52], [10.263, 4.644, 9.162], [4.45, 1.598, 9.011], [5.206, 7.167, 7.203], [2.37, 2.196, 12.178], [5.641, 7.363, 8.768], [8.546, 9.056, 5.602], [2.512, 7.631, 14.043], [4.771, 2.083, 7.498], [7.656, 3.997, 5.907], [1.022, 5.398, 9.72], [1.164, 9.407, 5.764], [3.706, 4.853, 8.098], [9.131, 0.048, 6.005], [4.818, 4.568, 9.23], [3.899, 6.18, 7.162], [8.436, 3.765, 10.562], [9.299, 10.493, 7.634], [7.671, 2.693, 11.49], [1.961, 1.318, 15.152], [4.542, 0.197, 15.768], [9.624, 7.906, 7.721], [2.477, 0.581, 12.102], [4.064, 7.238, 14.172], [5.293, 4.269, 10.741], [5.548, 10.169, 10.06], [0.422, 7.996, 5.355], [2.938, 0.094, 10.645], [5.563, 8.093, 11.461], [5.263, 6.978, 10.341], [3.931, 3.467, 7.266], [6.352, 2.299, 7.366], [4.395, 0.877, 6.455], [0.125, 0.099, 5.298], [2.744, 9.601, 5.505], [4.051, 4.198, 11.75], [3.354, 3.288, 12.874], [9.46, 7.758, 6.085], [6.142, 2.897, 10.945], [7.792, 2.586, 6.712], [8.871, 6.288, 5.865], [7.69, 3.067, 13.05], [2.024, 7.608, 12.503], [1.94, 8.963, 14.787], [8.246, 1.367, 5.722], [6.342, 9.471, 11.275], [8.867, 2.793, 7.923], [0.261, 3.911, 15.806], [2.251, 5.004, 8.797], [7.91, 5.144, 8.247], [2.173, 6.76, 11.144], [3.472, 9.816, 8.278], [10.399, 9.615, 9.77], [3.173, 1.545, 16.658], [3.875, 8.136, 19.614], [1.778, 9.107, 25.458], [1.702, 9.307, 18.315], [8.754, 5.582, 21.762], [8.701, 2.068, 21.792], [4.318, 5.833, 19.114], [7.02, 5.609, 25.461], [3.422, 9.021, 21.843], [6.987, 7.785, 13.885], [2.092, 7.357, 23.642], [9.835, 9.112, 25.409], [9.832, 5.616, 25.416], [9.783, 1.694, 14.568], [0.783, 5.524, 21.474], [5.872, 0.359, 25.03], [4.622, 3.866, 23.448], [8.464, 5.613, 23.939], [9.197, 0.869, 19.662], [4.816, 7.286, 21.238], [4.622, 0.36, 23.444], [7.348, 3.861, 23.646], [10.313, 7.278, 21.384], [7.347, 0.361, 23.645], [3.509, 5.609, 21.669], [4.578, 5.619, 25.407], [6.14, 5.582, 21.433], [9.786, 1.901, 17.139], [5.876, 3.861, 25.033], [7.449, 9.002, 20.106], [7.346, 7.361, 23.648], [4.862, 3.93, 21.288], [2.095, 0.359, 23.641], [9.874, 0.361, 23.455], [9.834, 2.111, 25.41], [7.021, 9.111, 25.461], [2.093, 3.863, 23.636], [3.21, 9.109, 23.925], [4.579, 9.112, 25.398], [10.094, 0.413, 21.439], [5.006, 0.365, 21.369], [0.63, 0.359, 25.036], [9.874, 3.863, 23.456], [5.872, 7.36, 25.034], [8.377, 9.201, 18.211], [0.63, 3.86, 25.037], [0.156, 9.815, 16.41], [0.628, 7.358, 25.04], [1.436, 7.351, 20.03], [1.776, 5.606, 25.46], [8.716, 9.237, 21.704], [1.777, 2.113, 25.453], [3.324, 3.529, 16.678], [3.548, 2.192, 21.807], [2.239, 2.059, 20.183], [3.213, 5.611, 23.928], [8.462, 9.111, 23.938], [4.58, 2.112, 25.398], [2.215, 5.466, 19.65], [7.021, 2.11, 25.457], [2.714, 4.187, 14.025], [5.038, 5.686, 16.773], [8.464, 2.11, 23.936], [10.209, 3.823, 21.355], [3.211, 2.112, 23.923], [6.695, 0.363, 20.164], [0.806, 2.118, 21.696], [9.875, 7.358, 23.455], [1.988, 5.754, 17.701], [4.835, 4.071, 17.964], [10.599, 0.434, 18.089], [4.622, 7.359, 23.446], [1.667, 6.62, 15.044], [7.369, 1.793, 18.143], [3.529, 7.959, 16.914], [1.07, 0.324, 20.042], [6.306, 3.944, 19.514], [0.777, 9.092, 21.607], [6.366, 1.96, 15.089], [8.849, 7.96, 15.585], [1.431, 8.056, 16.718], [5.781, 6.55, 14.89], [7.892, 5.778, 18.165], [8.505, 7.483, 17.388], [8.719, 3.855, 19.932], [6.043, 2.264, 21.336], [4.953, 1.953, 17.663], [1.848, 1.557, 18.11], [5.938, 8.983, 21.537], [10.319, 7.16, 17.509], [5.679, 9.368, 18.135], [6.368, 7.274, 19.665], [6.54, 7.523, 16.651], [3.622, 3.58, 19.628], [3.598, 0.013, 13.153], [8.85, 7.258, 19.961], [6.191, 4.673, 14.452], [9.476, 10.134, 11.427], [6.261, 10.417, 12.616], [5.208, 0.67, 14.004], [0.499, 0.13, 14.538], [3.555, 0.33, 20.01], [1.089, 3.747, 19.771], [7.552, 2.159, 19.931], [7.636, 5.575, 20.066], [7.089, 10.03, 15.279], [6.058, 5.687, 10.978], [4.939, 7.464, 17.929], [6.3, 0.41, 17.044], [2.251, 9.167, 20.198], [1.954, 4.758, 15.798]]}, "run_times": ["melt and quench of 2 cells with the learned potential PET-MAD, 64 runs (183 atoms): 2,191 to 5,471 s each on 4 vCPUs (AMD EPYC, Intel Xeon).", "r²SCAN relaxation, 128 runs (183 atoms): 156 to 1,100 s each on 16 vCPUs (AMD EPYC, Intel Xeon).", "HSE06 single point, 4 runs (183 atoms): 549 to 808 s each on 16 vCPUs (AMD EPYC)."]}